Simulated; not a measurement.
{"formula": "PbZrO3", "space_group": "Pbam", "property": "core-level binding energy in X-ray photoemission", "of": {"line": "O 1s"}, "method": {"name": "HSE06 without the valence electrons' spin–orbit coupling, with a core electron taken out of one atom in a supercell of 80 atoms, and the valence electrons relaxed (ΔSCF)", "program": "dft", "known_error": "In our tests without moments, this calculation in HSE06 missed 25 measured lines of B to Ti by 0.45 eV on average, mostly on the low side."}, "notes": ["The hole leaves the supercell charged. The DFT code adds 0.34 eV for its periodic images, with the electrons' permittivity of 5.5 to 5.8 that it gives in r²SCAN.", "Counted from the valence band's top, an energy tells as much of that top as of the atom's charge, and a spectrum that is counted from the Fermi level would lie higher.", "The sites of O are numbered as the structure lists them, and a value without a site is the mean over its atoms.", "The energies are the calculation's own, with no measured line to set their scale. In the supercell, the DFT code's search for a lower state of the electrons was off. Satellites, vibrations and surfaces are left out.", "The remaining notes are on the crystal's structure and ground state.", "The gap in r²SCAN is typically 20 to 30% too narrow, by our tests.", "With spin–orbit coupling a gap in r²SCAN is usually too narrow, so it needn't be nearer the real one than the gap without."], "caution": "The crystal's structure or ground state is in some doubt; see the notes after the results.", "structure": {"cell": {"a": 5.917, "b": 11.825, "c": 8.221}, "sites": [["Pb", "4g", 0.2027, 0.1302, 0], ["Pb", "4h", 0.1936, 0.1243, 0.5], ["Zr", "8i", 0.2397, 0.3762, 0.2504], ["O", "4e", 0, 0, 0.2964], ["O", "4f", 0, 0.5, 0.269], ["O", "4g", 0.1987, 0.9031, 0], ["O", "4h", 0.2233, 0.8444, 0.5], ["O", "8i", 0.0328, 0.2383, 0.2205]], "relaxed_in": "r²SCAN", "starting_structure": "a measured one from the Crystallography Open Database"}, "values": {"binding_energy_from_the_valence_band_top_eV": 526.75, "binding_energy_from_the_valence_band_top_by_site_eV": {"O1": 526.62, "O2": 526.78, "O3": 526.89, "O4": 526.81, "O5": 526.71}, "counted_from": "the valence band's top"}, "ground_state": {"method": "r²SCAN", "program": "dft", "energy_above_hull_meV_per_atom": 34, "magnetic_order": "none"}, "notes_on_the_results": {"notes": ["The same calculation in plain r²SCAN gives a mean of 527.88 eV. Part of that difference is the core's own, and alike in all of the element's crystals.", "The remaining notes are on the crystal's structure and ground state.", "The ground state's band edges weren't searched for again with spin–orbit coupling, so its gap with that may be too wide."]}, "run_times": {"this_property": ["HSE06 single point (40 atoms, 8 k-points): 32 s on 16 vCPUs (AMD EPYC).", "r²SCAN DFPT permittivity and Born charges with their ground state (40 atoms, 16 k-points, 16-point k-mesh for the density and further k-points of its own for the field's response): 35 s on 16 vCPUs (AMD EPYC).", "pydefect, image-charge correction: 2 s on 4 vCPUs (AMD EPYC).", "HSE06 ΔSCF core-level binding energy from a ground state and a spin-polarised core-hole run, 5 runs (80 atoms, 4 k-points): 14 to 54 min each on 32 vCPUs (AMD EPYC), summing to 1.9 h.", "r²SCAN single point (40 atoms, 8 k-points): 11 s on 4 vCPUs (AMD EPYC).", "r²SCAN ΔSCF core-level binding energy from a ground state and a spin-polarised core-hole run, 5 runs (80 atoms, 4 k-points): 56 to 63 s each on 16 vCPUs (AMD EPYC), summing to 4.9 min.", "Together these used 62 vCPU-hours."]}}